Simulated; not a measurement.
{"material": "amorphous SiO₂/largely crystalline HfO₂ with an oxide layer of 50% Ac and 50% Ce, at 3.6×10¹⁴ cations/cm²", "family": "thinner and thicker dipole layers between amorphous silica and largely crystalline hafnia", "design": {"dopant": "Ce", "codopant": "Ac", "share": 50, "cations": 4}, "added_cations_1e14_per_cm2": {"Ac": 1.81, "Ce": 1.81}, "method": "Learned potentials made this structure. NEP89 quenched the two films, and PET-MAD relaxed them, and then, with every mass set to 25 u, melted the middle of the stack at 5000 K, held it at 3200 K for 4.5 ps, cooled it to 1400 K in 9 ps and then to 100 K, and relaxed it. r²SCAN at 500 eV (PAW, Γ point, dipole correction) then relaxed it for up to 12 steps, towards 0.12 eV/Å. Atoms tagged 0 stayed where the potentials put them, and those tagged 2 moved as one body. The undoped stacks' and crystalline oxides' values were calculated beforehand in the DFT code, with the same PAW files. A threshold shift is the vacuum step of a blank, which is the same stack with a layer of HfO₂, less this stack's. The blank's layer has as many cations as this one. What HSE06 adds to the blank is taken from a blank with eight. No cell was tested for whether bonds still join the silica to the hafnia.", "check_against_measurements": "At this dose the method failed its check. With La, Al and Y, mean shifts from the blank were 0.165 V off, where predicting no shift gives 0.166, though the three came out in the measured order. From the stack with no layer, which wasn't the check's zero, they were 0.05 V off. The measured values were interpolated or scaled from other doses, and the other elements and quantities are unchecked at this one. No measured shift was compared for Ac. No measured shift was compared for Ce.", "limits": "There is no silicon channel, gate metal or fixed charge, and the layer was put at the interface by hand. The potentials have no explicit long-range electrostatics. PET-MAD's energies favour large dipoles more than r²SCAN's do, so it probably exaggerates differences between layers. The slab's free faces can set its gap. The melt's height is fixed by an assumed volume for each oxide, which the added thickness mostly repeats.", "note": "This is one small glass. Its step scatters from glass to glass by 0.6 to 1.2 V, depending on the layer, so only the mean of many is a prediction. A state's shares are as the DFT code divides it among the atoms, and another division would give other shares.", "zero_of_the_shifts": "The blank only adds HfO₂ to HfO₂, which should shift nothing, yet its vacuum step lies 0.21 ± 0.05 V from that of the stack with no layer, for an unknown cause. So the zero of these shifts is unsure by about that much, and those from the blank were mostly more negative than the measured ones.", "threshold_shift_of_all_cells_V": {"mean": -0.385, "standard_error": 0.079, "cells": 124, "mean_from_the_stack_with_no_layer": -0.179}, "r2SCAN": {"vacuum_step_hafnia_less_silica_eV": -1.459, "slab_gap_eV": 2.346, "highest_filled_state_shares": {"O": 0.92, "Si": 0.01, "Hf": 0.02, "Ce": 0.04, "Ac": 0.01}, "lowest_empty_state_shares": {"O": 0.04, "Si": 0.0, "Hf": 0.0, "Ce": 0.96, "Ac": 0.0}, "threshold_shift_V": -0.435, "largest_force_left_eV_per_angstrom": 0.057, "dopants": {"Ac": {"effective_coordination_number": 5.3, "oxygen_bond_angstrom": 2.511, "share_of_its_oxygens_on_Si": 0.36, "share_of_its_oxygens_on_Hf": 0.64}, "Ce": {"effective_coordination_number": 4.26, "oxygen_bond_angstrom": 2.186, "share_of_its_oxygens_on_Si": 0.38, "share_of_its_oxygens_on_Hf": 0.5}}, "Si_O_Si_bridges": 47, "oxygens_on_one_Si": 3, "O_O_bonds": 0}, "structure_from_the_learned_potentials": {"cell_angstrom": [10.5, 10.5, 28.0], "elements": "O O O Si O Si O Si O O O Si Si O Si O Si O O Si O O O Si Si O O O Si Si O Si O Si O Si O Si O Si O O Si O Si O O O O Si O O O O O O O O O O Si O Si O Si O O O O O Si O O O O O Hf O Hf Hf Hf Hf O O O O Hf O O Hf O O Hf O O Hf O O Hf O O O Hf O O O O Hf O Hf Hf O O O Hf O Hf O Hf O Hf O O Hf O O O O O O O O O O Hf Hf O Hf O Hf O O Hf O O O Ce O Ce O Ac Ac O O O", "tags": "00010110010111000001011011011100011010101001101101001010110000110101000111112111221121212222221222112111212122122211121211122221211211212212211211111111111", "positions_angstrom": [[5.747, 2.725, 7.539], [1.735, 3.892, 5.57], [0.318, 4.396, 7.717], [6.314, 3.014, 9.024], [6.294, 5.914, 7.399], [4.832, 3.895, 11.25], [1.504, 3.903, 9.967], [0.259, 4.372, 6.09], [9.318, 0.576, 5.309], [7.683, 5.77, 11.958], [5.131, 6.697, 5.303], [9.707, 8.829, 11.13], [0.566, 4.999, 9.228], [0.883, 2.054, 11.76], [8.843, 1.992, 5.969], [10.344, 5.91, 5.686], [7.461, 5.685, 8.501], [9.013, 8.357, 5.949], [1.593, 8.544, 7.673], [6.632, 9.25, 10.923], [6.5, 4.325, 5.348], [5.674, 9.123, 9.626], [10.044, 10.152, 12.03], [5.953, 2.95, 5.95], [1.567, 8.002, 9.185], [6.174, 7.943, 11.829], [3.918, 0.04, 8.536], [9.817, 5.281, 10.317], [9.361, 5.841, 11.81], [4.255, 8.973, 8.875], [9.634, 3.344, 5.479], [9.035, 6.769, 6.151], [1.346, 0.962, 8.341], [1.827, 3.392, 11.466], [6.002, 3.11, 12.071], [6.416, 5.857, 5.77], [0.357, 8.689, 9.998], [2.049, 9.017, 6.19], [6.765, 1.871, 10.064], [10.226, 0.905, 8.372], [6.854, 6.515, 9.738], [4.352, 7.884, 7.642], [3.193, 3.701, 6.298], [1.368, 6.4, 9.137], [6.374, 6.446, 11.266], [0.735, 9.336, 5.333], [3.03, 8.398, 9.812], [6.947, 1.724, 13.65], [9.304, 1.963, 7.538], [6.974, 1.698, 11.816], [8.743, 6.346, 7.723], [9.842, 10.011, 7.645], [1.562, 4.392, 12.662], [4.4, 3.028, 5.385], [8.202, 9.04, 10.53], [3.531, 5.275, 6.779], [5.06, 3.836, 9.672], [3.452, 3.126, 11.594], [7.236, 1.981, 5.634], [2.794, 10.474, 6.298], [9.833, 9.723, 6.045], [7.792, 6.409, 5.195], [10.003, 1.199, 11.474], [8.625, 1.968, 11.882], [3.943, 6.858, 6.406], [9.815, 1.022, 9.889], [7.516, 4.09, 8.818], [9.734, 7.419, 11.95], [2.828, 7.73, 5.592], [3.059, 2.506, 7.421], [2.815, 0.906, 7.65], [6.451, 0.104, 11.796], [3.739, 10.418, 16.979], [8.936, 9.548, 15.405], [3.916, 5.066, 17.177], [9.601, 4.97, 13.13], [0.42, 5.562, 22.374], [7.393, 8.117, 17.193], [9.171, 3.908, 17.428], [0.397, 1.232, 18.631], [2.172, 8.227, 21.27], [7.419, 5.563, 22.374], [9.156, 2.638, 19.148], [0.568, 10.288, 17.146], [7.421, 6.815, 20.791], [5.718, 0.136, 18.723], [9.17, 8.226, 21.273], [5.682, 2.708, 19.16], [7.418, 4.091, 20.987], [5.667, 2.975, 21.276], [0.419, 9.342, 20.987], [9.168, 4.415, 22.802], [7.421, 0.311, 22.38], [7.418, 1.564, 20.799], [7.417, 2.52, 17.166], [0.42, 0.31, 22.381], [5.674, 9.664, 22.802], [2.17, 4.413, 22.804], [2.214, 3.872, 17.372], [2.172, 2.631, 19.056], [7.422, 9.344, 20.983], [5.534, 3.65, 15.39], [7.417, 6.625, 18.624], [0.337, 2.535, 17.17], [5.665, 1.607, 22.753], [7.408, 5.162, 16.988], [2.168, 6.855, 22.742], [0.445, 6.435, 18.654], [5.67, 6.858, 22.744], [3.918, 5.563, 22.372], [5.67, 3.987, 17.43], [3.916, 4.09, 20.984], [9.168, 9.662, 22.805], [9.171, 1.605, 22.753], [9.4, 8.984, 17.239], [9.223, 7.927, 19.086], [5.583, 9.188, 17.302], [2.167, 1.603, 22.755], [2.199, 9.15, 17.573], [5.667, 4.417, 22.798], [3.896, 1.225, 18.718], [3.929, 7.908, 17.13], [8.996, 3.527, 15.388], [2.168, 2.972, 21.279], [0.419, 6.814, 20.789], [3.92, 6.815, 20.789], [2.172, 9.661, 22.8], [4.055, 2.515, 17.226], [9.172, 6.856, 22.746], [2.186, 0.102, 19.02], [0.449, 5.002, 17.018], [0.419, 1.563, 20.797], [2.201, 7.911, 19.154], [5.654, 7.965, 19.11], [9.168, 2.975, 21.278], [3.941, 6.513, 18.664], [3.917, 1.564, 20.797], [5.672, 8.227, 21.27], [5.722, 5.46, 18.89], [3.922, 0.31, 22.38], [3.924, 9.343, 20.986], [8.924, 0.171, 18.318], [7.362, 1.375, 18.769], [0.42, 4.09, 20.987], [5.115, 5.476, 11.679], [9.154, 5.417, 18.833], [8.408, 0.991, 15.145], [2.355, 3.219, 15.382], [0.53, 3.454, 14.363], [0.571, 7.775, 17.117], [7.292, 4.419, 14.111], [4.562, 1.611, 15.01], [10.203, 1.524, 14.197], [6.234, 0.06, 15.941], [2.163, 5.387, 18.896]]}, "structure_after_r2SCAN": {"cell_angstrom": [10.5, 10.5, 28.0], "elements": "O O O Si O Si O Si O O O Si Si O Si O Si O O Si O O O Si Si O O O Si Si O Si O Si O Si O Si O Si O O Si O Si O O O O Si O O O O O O O O O O Si O Si O Si O O O O O Si O O O O O Hf O Hf Hf Hf Hf O O O O Hf O O Hf O O Hf O O Hf O O Hf O O O Hf O O O O Hf O Hf Hf O O O Hf O Hf O Hf O Hf O O Hf O O O O O O O O O O Hf Hf O Hf O Hf O O Hf O O O Ce O Ce O Ac Ac O O O", "tags": "00010110010111000001011011011100011010101001101101001010110000110101000111112111221121212222221222112111212122122211121211122221211211212212211211111111111", "positions_angstrom": [[5.747, 2.725, 7.539], [1.735, 3.892, 5.57], [0.318, 4.396, 7.717], [6.332, 2.998, 9.025], [6.294, 5.914, 7.399], [4.846, 3.83, 11.263], [1.503, 3.865, 9.957], [0.259, 4.372, 6.09], [9.318, 0.576, 5.309], [7.68, 5.707, 11.982], [5.131, 6.697, 5.303], [9.705, 8.74, 11.118], [0.568, 4.977, 9.236], [0.898, 2.001, 11.758], [8.843, 1.992, 5.969], [10.344, 5.91, 5.686], [7.461, 5.685, 8.501], [9.013, 8.357, 5.949], [1.593, 8.544, 7.673], [6.641, 9.162, 10.878], [6.5, 4.325, 5.348], [5.681, 9.07, 9.588], [10.033, 10.075, 12.005], [5.953, 2.95, 5.95], [1.576, 7.971, 9.177], [6.154, 7.887, 11.817], [3.918, 0.04, 8.536], [9.819, 5.244, 10.321], [9.356, 5.762, 11.834], [4.247, 8.968, 8.868], [9.634, 3.344, 5.479], [9.035, 6.769, 6.151], [1.346, 0.962, 8.341], [1.842, 3.341, 11.446], [6.007, 3.025, 12.082], [6.416, 5.857, 5.77], [0.354, 8.63, 9.99], [2.049, 9.017, 6.19], [6.799, 1.849, 10.048], [10.226, 0.905, 8.372], [6.852, 6.476, 9.758], [4.352, 7.884, 7.642], [3.193, 3.701, 6.298], [1.388, 6.368, 9.13], [6.375, 6.376, 11.286], [0.735, 9.336, 5.333], [3.029, 8.387, 9.809], [6.94, 1.505, 13.596], [9.304, 1.963, 7.538], [6.985, 1.622, 11.798], [8.743, 6.346, 7.723], [9.842, 10.011, 7.645], [1.585, 4.324, 12.657], [4.4, 3.028, 5.385], [8.208, 8.93, 10.501], [3.531, 5.275, 6.779], [5.08, 3.807, 9.686], [3.46, 3.048, 11.556], [7.236, 1.981, 5.634], [2.794, 10.474, 6.298], [9.833, 9.723, 6.045], [7.792, 6.409, 5.195], [10.009, 1.14, 11.49], [8.636, 1.915, 11.893], [3.943, 6.858, 6.406], [9.828, 0.998, 9.894], [7.516, 4.09, 8.818], [9.744, 7.346, 11.965], [2.828, 7.73, 5.592], [3.059, 2.506, 7.421], [2.815, 0.906, 7.65], [6.465, 0.03, 11.706], [3.804, 9.962, 16.884], [9.013, 9.248, 15.337], [3.99, 4.604, 17.111], [9.617, 4.864, 13.132], [0.501, 5.038, 22.286], [7.468, 7.657, 17.065], [9.238, 3.439, 17.356], [0.472, 0.762, 18.548], [2.252, 7.702, 21.181], [7.5, 5.039, 22.286], [9.223, 2.15, 19.072], [0.649, 9.84, 17.072], [7.502, 6.291, 20.702], [5.806, -0.348, 18.61], [9.251, 7.702, 21.184], [5.758, 2.201, 19.071], [7.499, 3.567, 20.898], [5.748, 2.451, 21.188], [0.5, 8.817, 20.898], [9.249, 3.891, 22.713], [7.502, -0.214, 22.292], [7.499, 1.04, 20.71], [7.518, 2.058, 17.083], [0.501, -0.215, 22.292], [5.755, 9.139, 22.713], [2.251, 3.888, 22.715], [2.281, 3.411, 17.298], [2.239, 2.131, 18.969], [7.503, 8.82, 20.895], [5.601, 3.235, 15.357], [7.483, 6.166, 18.525], [0.387, 2.086, 17.103], [5.746, 1.083, 22.664], [7.458, 4.732, 16.91], [2.249, 6.331, 22.653], [0.507, 5.972, 18.545], [5.75, 6.334, 22.656], [3.999, 5.038, 22.284], [5.731, 3.512, 17.372], [3.997, 3.565, 20.896], [9.249, 9.137, 22.716], [9.252, 1.081, 22.664], [9.462, 8.556, 17.124], [9.292, 7.444, 18.979], [5.664, 8.745, 17.17], [2.248, 1.078, 22.666], [2.268, 8.682, 17.491], [5.748, 3.893, 22.71], [3.968, 0.738, 18.622], [4.01, 7.447, 17.04], [9.035, 3.185, 15.303], [2.248, 2.448, 21.191], [0.5, 6.29, 20.7], [4.001, 6.291, 20.7], [2.253, 9.136, 22.711], [4.098, 2.064, 17.152], [9.253, 6.332, 22.658], [2.272, -0.394, 18.947], [0.515, 4.551, 16.897], [0.5, 1.038, 20.709], [2.27, 7.418, 19.058], [5.74, 7.481, 19.006], [9.249, 2.45, 21.19], [4.019, 6.046, 18.57], [3.998, 1.039, 20.708], [5.753, 7.702, 21.182], [5.797, 4.98, 18.827], [4.003, -0.214, 22.291], [4.005, 8.818, 20.897], [9.001, -0.316, 18.268], [7.445, 0.892, 18.68], [0.501, 3.565, 20.898], [5.115, 5.409, 11.706], [9.225, 4.936, 18.746], [8.458, 0.694, 14.985], [2.382, 2.864, 15.29], [0.552, 3.267, 14.304], [0.626, 7.326, 17.017], [7.298, 4.287, 14.179], [4.57, 1.204, 14.908], [10.282, 1.278, 14.1], [6.304, -0.379, 15.826], [2.22, 4.908, 18.798]]}, "run_times": ["melt and quench of 2 cells with the learned potential PET-MAD, 64 runs (155 atoms): 1,849 to 4,348 s each on 4 vCPUs (AMD EPYC, Intel Xeon).", "r²SCAN relaxation, 128 runs (155 atoms): 403 to 8,822 s each on 16 vCPUs (AMD EPYC, Intel Xeon).", "HSE06 single point, 4 runs (155 atoms): 722 to 1,228 s each on 16 vCPUs (AMD EPYC, Intel Xeon)."]}